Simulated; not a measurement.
{"formula": "BaMg2PtIn", "space_group": "I4mm", "property": "electric field gradients and quadrupole couplings", "method": {"name": "r²SCAN", "program": "dft", "known_error": "These runs use's own PAW data, which differ from the ground state's."}, "notes": ["The gradients are for atoms at rest. Vzz is the tensor's principal value of largest size. A coupling is the size of eQVzz/h, for the isotope's tabulated quadrupole moment Q (Stone, IAEA, INDC(NDS)-0833, 2021).", "Spin–orbit coupling is left out, which can move the gradients at and beside Pt and In. In our tests it moved some heavy elements' by next to nothing, and Bi's in Bi₂Se₃ by over half.", "We haven't compared a gradient at Pt with measurement, so the known error doesn't cover it."], "caution": "Some of these results are doubtful; see the notes after them.", "structure": {"cell": {"a": 4.567, "c": 12.575}, "sites": [["Ba", "2a", 0, 0, 0], ["Mg", "4b", 0, 0.5, 0.2284], ["Pt", "2a", 0, 0, 0.6083], ["In", "2a", 0, 0, 0.3852]], "relaxed_in": "r²SCAN", "starting_structure": "a calculated one from the Open Quantum Materials Database"}, "values": {"sites": {"Ba": {"Vzz_1e21_V_per_m2": 6.74, "asymmetry": 0.0, "isotope": "137Ba", "quadrupole_coupling_size_MHz": 38.5, "highest_NQR_line_MHz": 19.2}, "Mg": {"Vzz_1e21_V_per_m2": -0.85, "asymmetry": 0.9, "isotope": "25Mg", "quadrupole_coupling_size_MHz": 4.1, "highest_NQR_line_MHz": 1.1}, "Pt": {"Vzz_1e21_V_per_m2": -16.6, "asymmetry": 0.0, "Vzz_axis": "along c (towards a neighbouring In)"}, "In": {"Vzz_1e21_V_per_m2": -7.73, "asymmetry": 0.0, "isotope": "115In", "quadrupole_coupling_size_MHz": 144, "highest_NQR_line_MHz": 24.0}}}, "ground_state": {"method": "r²SCAN", "program": "dft", "energy_above_hull_meV_per_atom": 113, "magnetic_order": "none"}, "notes_on_the_results": {"notes": ["By Löwdin's projections in the DFT code, Pt's d orbitals hold 9.38 electrons, and dxy + dx²−y² − (dxz + dyz)/2 − dz² is +0.04, with z along the axis of Vzz. These counts move charge from anions to cations, so they compare only between sites with like neighbours, and to about 0.03 electron. A positive imbalance makes Vzz more positive, but uneven p orbitals, which aren't counted, often outweigh it.", "The gradient at Pt is what is left of large parts that cancel.", "At Ba, Mg and In, a coarser mesh of k-points may change the gradient by up to a quarter, or by 0.04 × 10²¹ V/m² where it is small.", "Where the asymmetry is near 1, Vzz's sign and axis say little."]}, "run_times": {"this_property": ["r²SCAN single point with electric field gradients (5 atoms, 3,087 k-points): 91 s on 4 vCPUs (Intel Xeon).", "r²SCAN single point with electric field gradients on a coarser k-mesh as a check (5 atoms, 1,600 k-points): 21 s on 4 vCPUs (Intel Xeon).", "r²SCAN single point (5 atoms, 800 k-points): 19 s on 4 vCPUs (AMD EPYC).", "Together these used 8.7 vCPU-minutes."]}}